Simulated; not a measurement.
{"formula": "Sr3InO", "space_group": "C2/m", "property": "Bader charges", "method": {"name": "r²SCAN+rVV10, with Bader's analysis of the density", "program": "our DFT code", "known_error": "In our tests on over 100 crystals, our DFT code's and VASP's mean charges of an element differed by 0.01 e in the median, and by about 0.3 e at most, in perchlorates, where our DFT code's match a calculation with all the electrons."}, "notes": ["Sites are numbered by element in the order of the structure's list, and are given only where an element's atoms differ by 0.05 e or more.", "A Bader charge is not an oxidation state: in a salt it's usually smaller, and in an alloy it also counts how the atoms share the space.", "Our own script averages the atoms' charges, and gives any maximum of the density on a bond between two like atoms of a non-metal or metalloid to those atoms."], "caution": "Some of these results are doubtful; see the notes after them.", "values": {"mean_charges_e": null}, "structure": {"cell": {"a": 12.211, "b": 4.944, "c": 11.149, "beta": 106.55}, "sites": [["Sr", "4i", 0.0609, 0, 0.1678], ["Sr", "4i", 0.1648, 0, 0.594], ["Sr", "4i", 0.3425, 0, 0.0643], ["In", "4i", 0.475, 0, 0.6281], ["O", "4i", 0.1361, 0, 0.984]], "relaxed_in": "r²SCAN+rVV10", "starting_structure": "a calculated one from the Alexandria database"}, "ground_state": {"method": "r²SCAN+rVV10", "program": "our DFT code", "energy_above_hull_meV_per_atom": 127, "magnetic_order": "ferromagnetic", "kind_of_order_is_decided_in_this_method": false}, "notes_on_the_results": {"notes": ["A run for this analysis departs from the ground state's: a moment differs by 1.05 μB. So one of the two isn't converged, or they are in different states. For that reason its figures, which follow, don't count as the crystal's values.", "Bader charges, in e, as each element's mean: Sr +1.25, In −2.17 and O −1.57.", "Where an element's atoms differ, their charges by site are: Sr1 +1.29, Sr2 +1.23 and Sr3 +1.21.", "The atoms' regions have mean volumes, in Å³, of: Sr 25.4, In 65.0 and O 20.0.", "The remaining notes are on the crystal's structure and ground state.", "The crystal lies 127 meV per atom above another structure of this formula, one from OQMD in space group Pm-3m.", "The magnetic order is undecided, since a rougher run with opposed spins, which are slight within the atomic spheres, ended near or below parallel spins and wasn't followed up. DFT often gives a metal weak moments that the real one lacks, so this one's may not be real."]}, "run_times": {"this_property": ["Our DFT code, r²SCAN+rVV10 single point with Bader charges (10 atoms, 288 k-points, spin-polarised): 9.9 min on 16 vCPUs (Intel Xeon)."]}}